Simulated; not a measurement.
{"formula": "BN", "space_group": "F-43m", "property": "point defect", "of": {"defect": "C on N's site"}, "method": {"name": "r²SCAN supercell at one k-point, searched from several starting structures in PBEsol, corrected for its size, and set against HSE06's band edges, with the energies of the states that are stable or nearly so from a larger supercell of 280 atoms", "program": "VASP 6.6.1, with our DFT code for the band edges and the permittivity, and pydefect 0.10.1 for the correction", "known_error": "Twenty-four acceptors' levels were 0.26 eV from measured ones on average, and mostly too deep, and localised holes were up to 0.8 eV too deep; formation energies were 0.5 eV off for Schottky and Frenkel pairs, nearly all in halides, and a like calculation of neutral oxygen vacancies was 0.8 eV off; those tests had no larger supercell, with which 21 acceptors' error fell from 0.22 to 0.16 eV."}, "notes": ["The remaining notes are on the crystal's structure and ground state.", "The measured crystal that matches it was made under high pressure, and may be only metastable at normal pressure.", "A real form can lie above another if it is made at high pressure or temperature. DFT can also misrank two forms, as r²SCAN puts rutile above anatase, and hcp Co above bcc.", "The gap in r²SCAN is typically 20 to 30% too narrow, by our tests."], "caution": "Some of these results are doubtful; see the notes after them.", "values": {"host_band_gap_eV": 5.8, "stable_charges": [0, -1], "further_charges_may_be_stable": true, "transition_levels": [{"charges": "0/-1", "above_valence_band_eV": 1.31, "below_conduction_band_eV": 4.48, "kind": "hole localised at the defect"}], "formation_energy_with_fermi_level_at_valence_band_top_eV": {"+2": 3.21, "+1": 2.52, "0": 2.31, "-1": 3.63}, "formation_energy_with_fermi_level_in_mid_gap_eV": 0.73, "growth_for_these_energies": {"favours_the_defect": "most", "chemical_potentials_from_elements_at_0_K_eV": {"C": 0.0, "N": -2.48}, "in_equilibrium_with": ["elemental C", "solid B₄C from the Materials Project"]}, "unpaired_electrons": {"0": 1, "-1": 0}}, "structure": {"cell": {"a": 3.61}, "sites": [["B", "4a", 0, 0, 0], ["N", "4c", 0.25, 0.25, 0.25]], "relaxed_in": "r²SCAN", "starting_structure": "a measured one from the Crystallography Open Database"}, "ground_state": {"method": "r²SCAN", "program": "our DFT code", "energy_above_hull_meV_per_atom": 59, "magnetic_order": "none"}, "notes_on_the_results": {"notes": ["Charges from +3 to −1 were calculated, in a supercell of 128 atoms whose images lie 10.2 Å apart. There, at one mean-value k-point, away from Γ, VASP relaxed 13 defect structures with PBEsol, and then, with r²SCAN, the best at each charge that the defect held. A relaxation stops, often at its first step in the second functional, once it is predicted to gain under 4 meV more in the first or 8 meV in the second, and that gain is counted. One that runs out of steps may have up to 50 meV left. The size correction (after Kumagai and Oba) uses a static permittivity of 6.9.", "Aligned by the mean electrostatic potential, HSE06's valence-band top lies 0.70 eV below r²SCAN's, and its conduction-band bottom 0.12 eV above r²SCAN's, whose gap is 4.98 eV with the supercell's settings. Unless it is said below, a deep level stays put while those edges move, so its depth changes by that edge's shift.", "With r²SCAN, VASP also relaxed the states that are stable or nearly so in a larger supercell, of 280 atoms whose images lie 13.0 Å apart, and corrected them likewise. That changed their energies by −0.06 eV at +1, +0.09 eV at 0, +0.13 eV at 0 with the hole trapped, −0.03 eV at 0 with the hole trapped in another way and −0.03 eV at −1. The results include those changes, while the structures, the relaxation that follows a capture and any other state's energy are the first cell's. Counting from the valence-band top, the first cell alone gave (0/−1) at 1.45 eV. A still larger cell might move (0/−1) by up to as much again, either way.", "At the level (0/−1) the hole is localised on and around one C (one with 4 B neighbours). Its energy is taken from the orbital that it empties, in the distorted cell with that orbital filled, since r²SCAN would spread it out, and moves with the valence-band top from r²SCAN to HSE06. It isn't known whether the defect can turn positive, since no starting structure put a second hole into the first one's distortion.", "At a charge of −1, it has 4 B at 1.55 Å, where N had 4 B at 1.56 Å. At a charge of 0 the defect has the localised hole. 31% of its orbital is on one C, with 18% on one B and 7% on one N nearby. The C's 4 bonds to B, of 1.55 Å, lengthen by between 0.00 and 0.16 Å.", "The following capture's numbers are only for information, and aren't settled, since the carrier is loosely trapped, and in GaN such a one's emission came out 0.8 eV too low. At a charge of 0 the defect can capture an electron from the conduction-band bottom, which frees 4.48 eV. The atoms then move, by 0.5 amu^½ Å in mass-weighted distance, and give 0.80 eV to phonons, so the emission peaks at 3.68 eV. Of that relaxation, 0.18 eV is the correction for the cell's size, mostly for the ions' polarisation beyond it. The motion and its forces are only those within the cell. By the forces that set off that motion, the phonons' mean energy is 133 meV, and so the Huang–Rhys factor is 6.0. That makes the band 0.77 eV wide at half its height in the cold, and 0.77 eV at 300 K. The two states' parabolas cross 4.2 eV up, which is the classical barrier to capture without light. Any error in HSE06's gap passes into these energies.", "These numbers aren't settled, and are only for information. With the Fermi level at the valence-band top, the formation energy came out at 5.43 eV at a charge of +3.", "N₂ is taken as no richer than at 1000 K and 1 bar, and all else is at 0 K. With the Fermi level less than 2.17 eV below the conduction-band bottom its energy is below zero, so it would form until it had pushed the Fermi level back.", "At a charge of +2 and +1, where it isn't stable, the last carriers may be the band's own, which only so small a cell holds near the defect. In GaN, two holes that spread as far over their neighbours as this one still came out about 0.2 eV too deep in the larger supercell. Only the nearest neighbours are listed, so longer bonds may be left out. HSE06 often makes so wide a gap too narrow, by a few tenths of an eV or, in the widest, by over 2 eV, so levels may lie further from one edge or both than is given, and one just inside the true gap may be missed. The edges' error also passes into the formation energies of charged states, and of those with a shallow or localised carrier.", "The remaining notes are on the crystal's structure and ground state.", "The crystal lies 59 meV per atom above another structure of this formula, a measured one (COD 9008997) in space group P6_3/mmc, whose strongest bonds, judged by their lengths, form layers."]}, "run_times": {"this_property": ["Our DFT code, r²SCAN single point (2 atoms, 9×9×9 k-mesh): 5 s on 4 vCPUs (AMD EPYC).", "Our DFT code, HSE06 single point with band energies (2 atoms, 432 k-points, bands at 1 k-point): 8 s on 16 vCPUs (AMD EPYC).", "Our DFT code, r²SCAN single point with band energies (2 atoms, 11×11×11 k-mesh, bands at 4 k-points): 2 s on 4 vCPUs (Intel Xeon 6975P-C).", "Our DFT code, r²SCAN DFPT Γ-point phonons, permittivity and Born charges with their ground state (2 atoms, 9×9×9 k-mesh, 9×9×9 k-mesh for the density and further k-points of its own for the field's response): 5 s on 4 vCPUs (Intel Xeon 6975P-C).", "pydefect, finite-size charge corrections, 25 runs: 2 to 4 s each on 4 vCPUs, summing to 57 s.", "Its runs, timed or not, include those on the perfect crystal, and any on an element, but not those behind its hull of competing phases."]}}